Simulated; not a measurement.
{"formula": "Sn3(P2O7)2", "space_group": "P2_1/c", "property": "lattice thermal conductivity", "of": {"temperature_K": 300}, "method": {"name": "the phonons' Boltzmann equation with three-phonon, four-phonon and isotope scattering, and wave-like tunnelling between branches, on forces from r²SCAN", "program": "The DFT code, phono3py 4.13 and FourPhonon 1.3, with our own scripts for the force constants", "known_error": "In our test of r²SCAN near 300 K on 44 crystals that are bonded in three dimensions, it lay typically 13% above single crystals' measured values and 50% above polycrystals', and one in ten was off by a factor of 2."}, "notes": ["The crystal is taken as perfectly ordered, and any mixing of its elements on one kind of site, as in a solid solution, would usually lower the conductivity, and greatly if their masses differ widely.", "The conductivity is a mean over directions, for the perfect lattice as it is at 0 K, whether or not that survives to this temperature.", "The force constants were fitted to the forces in 70 randomly displaced supercells, with Born charges found by perturbation theory with r²SCAN.", "The strongest bonds set the cubic forces' share, which says little of a loosely held atom.", "The carriers' medians are weighted by the heat that each mode carries, and that of the free path needn't be the product of the other two. These medians follow whichever modes still carry the heat, so more scattering can raise them.", "Branches are counted from the lowest at each wavevector.", "The phonons' mesh has 125 wavevectors, and a listed mode's share of the heat is that of all its equivalent wavevectors together. The modes nearest Γ also stand for the longer waves that the mesh misses, so their shares, and those of the lowest frequencies, depend on the mesh. The four-phonon rates are sampled at random, so the lifetime and share of a mode that is scattered mostly that way can be far off.", "Tunnelling between branches is in the conductivity, and is left out of the shares of the heat and of the medians.", "An element's sites are numbered in the order in which the structure lists them.", "Wavevectors q are in the reciprocal axes of the conventional cell.", "The values leave out spin–orbit coupling.", "The remaining notes are on the crystal's structure and ground state.", "The gap in r²SCAN is typically 20 to 30% too narrow, by our tests."], "caution": "Some of these results are doubtful; see the notes after them.", "values": {"conductivity_W_per_m_K": 1.5, "conductivity_by_axis_W_per_m_K": null, "principal_conductivities_W_per_m_K": null, "isotopically_pure_conductivity_W_per_m_K": 1.5, "conductivity_in_100_nm_grains_W_per_m_K": 1.1, "frequency_below_which_heat_is_carried_in_100_nm_grains_cm-1": {"50%": 39, "90%": 180}, "percent_of_heat_by_the_lowest_three_branches_in_100_nm_grains": 56, "lattice_thermal_diffusivity_mm2_per_s": 0.78, "isochoric_heat_capacity_MJ_per_m3_K": 1.88, "heat_carriers": {"median_free_path_nm": 24, "median_speed_km_per_s": 1.9, "median_lifetime_ps": 13, "percent_of_heat_capacity_that_carries_half_the_heat": 0.54}, "frequency_below_which_heat_is_carried_cm-1": {"50%": 33, "90%": 133}, "percent_of_heat_by_frequency_cm-1": {"0 to 25": 27, "25 to 50": 44, "50 to 75": 10, "75 to 100": 5, "100 to 125": 2, "125 to 150": 2, "150 to 175": 1, "175 to 200": 1, "200 to 225": 1, "225 to 250": 1, "over 250": 5}, "percent_of_heat_by_branch": {"1": 22, "2": 25, "3": 20, "4": 5, "5": 2, "6": 2, "7 to 126": 24}, "modes_that_carry_the_most_heat": [{"branch": 2, "at": "q = (1/5, 0, 0)", "equivalent_wavevectors": 2, "frequency_cm-1": 20, "speed_km_per_s": 2.6, "lifetime_ps": 53, "percent_of_heat": 5.3}, {"branch": 3, "at": "q = (0, 0, 1/5)", "equivalent_wavevectors": 2, "frequency_cm-1": 32, "speed_km_per_s": 3.7, "lifetime_ps": 21, "percent_of_heat": 5.1}, {"branch": 3, "at": "q = (1/5, 0, 0)", "equivalent_wavevectors": 2, "frequency_cm-1": 31, "speed_km_per_s": 3.8, "lifetime_ps": 18, "percent_of_heat": 4.0}, {"branch": 1, "at": "q = (0, 1/5, 0)", "equivalent_wavevectors": 2, "frequency_cm-1": 15, "speed_km_per_s": 2.0, "lifetime_ps": 62, "percent_of_heat": 3.9}, {"branch": 2, "at": "q = (0, 1/5, 0)", "equivalent_wavevectors": 2, "frequency_cm-1": 19, "speed_km_per_s": 2.2, "lifetime_ps": 51, "percent_of_heat": 3.9}, {"branch": 1, "at": "q = (1/5, 1/5, 0)", "equivalent_wavevectors": 4, "frequency_cm-1": 25, "speed_km_per_s": 1.9, "lifetime_ps": 30, "percent_of_heat": 3.1}, {"branch": 2, "at": "q = (1/5, 0, −1/5)", "equivalent_wavevectors": 2, "frequency_cm-1": 23, "speed_km_per_s": 2.3, "lifetime_ps": 31, "percent_of_heat": 2.9}, {"branch": 2, "at": "q = (1/5, 1/5, 0)", "equivalent_wavevectors": 4, "frequency_cm-1": 30, "speed_km_per_s": 2.3, "lifetime_ps": 18, "percent_of_heat": 2.6}], "heat_capacity_weighted_anharmonic_linewidth_percent_of_frequency": 2.6, "cubic_forces_at_classical_thermal_displacements_percent_of_harmonic": 13, "four_phonon_percent_of_heat_carrying_phonons_scattering": 16, "tunnelling_percent_of_conductivity": 18}, "structure": {"cell": {"a": 9.184, "b": 8.866, "c": 7.805, "beta": 106.97}, "sites": [["Sn", "2a", 0, 0, 0], ["Sn", "4e", 0.3034, 0.0704, 0.7062], ["P", "4e", 0.1385, 0.6836, 0.8716], ["P", "4e", 0.3341, 0.4701, 0.7855], ["O", "4e", -0.0038, 0.1385, 0.7895], ["O", "4e", 0.1369, 0.6469, 0.4034], ["O", "4e", 0.1489, 0.5944, 1.039], ["O", "4e", 0.1939, 0.0989, 0.1462], ["O", "4e", 0.289, 0.6445, 0.8127], ["O", "4e", 0.3619, 0.1116, 0.4621], ["O", "4e", 0.5318, -0.0291, 0.7878]], "relaxed_in": "r²SCAN", "starting_structure": "a calculated one from the Materials Project"}, "ground_state": {"method": "r²SCAN", "program": "dft", "energy_above_hull_meV_per_atom": 34, "magnetic_order": "none"}, "notes_on_the_results": {"notes": ["The direction of the lowest principal value lies 32° from c.", "The values by direction aren't settled, since the mesh of phonons is too coarse for them.", "The conductivity would be 19% higher without four-phonon scattering, and unchanged in the relaxation-time approximation.", "Our own correction for the longest sound waves, which phono3py's mesh samples poorly, gives 17% of the conductivity.", "The grains' walls are taken to scatter every phonon. The conductivity in grains includes 0.26 W/(m K) of tunnelling, which was calculated again with the walls' scattering added to the modes' widths.", "Tunnelling isn't calculated again for the mean values without four-phonon scattering and with one isotope of each element, but is held at 0.26 W/(m K).", "By the fitted force constants, the lowest optical mode at Γ is 31 cm⁻¹, moving the atoms mostly along a, with 62% of its kinetic energy on Sn (56% on Sn2), 28% on O and 10% on P; and the lowest mode of the waves that double the cell, at q = (1/2, 0, 0), is 18 cm⁻¹, moving the atoms mostly along b, with 52% of its kinetic energy on Sn (28% on Sn2 and 24% on Sn1), 32% on O and 16% on P (10% on P1). Under 40 cm⁻¹ the fit can be off by tens of cm⁻¹, and can hide a weak instability. A mode can be low because its atoms are heavy, so these shares needn't show which atom is held most loosely.", "A separate calculation of its harmonic spectrum, by frozen waves, found no imaginary mode at its own wavevectors.", "The remaining notes are on the crystal's structure and ground state.", "The crystal's relaxation moved far from the starting structure."]}, "run_times": {"this_property": ["Drawing of randomly displaced supercells: 6 s on 4 vCPUs (AMD EPYC).", "r²SCAN single point, 74 runs: from 9 s (126 atoms, 2 k-points) to 51 s (210 atoms, 4 k-points) on 16 vCPUs, summing to 25 min.", "r²SCAN DFPT permittivity and Born charges with their ground state (42 atoms, 16 k-points, further k-points of its own for the field's response): 31 s on 16 vCPUs (AMD EPYC).", "phono3py and FourPhonon, phonon Boltzmann transport with three-phonon scattering and randomly sampled four-phonon processes, after a fit of force constants to given forces (42 atoms, 125 three-phonon q-points): 17 min on 16 vCPUs (AMD EPYC).", "Together these used 11 vCPU-hours."]}}